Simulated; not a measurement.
{"reaction": "InMe2(CH2tBu) → InMe2 + CH2tBu", "what": "Loss of CH2tBu from dimethyl(neopentyl)indium as a radical, in the gas", "ligands": {"Me": "methyl", "CH2tBu": "neopentyl"}, "about": "Each species is calculated as one uncharged molecule in vacuum, in its lowest form found, whatever its form in a real solid, liquid or vapour. Molecules are chosen to fill series, and some have never been made.", "series": ["Loss of CH2tBu from MMe2(CH2tBu) as a radical, in the gas", "Loss of X from InMe2X as a radical, in the gas"], "method": {"program": "The DFT code, in Gaussian basis sets, with all electrons and scalar relativity (X2C).", "structures": "Shapes, conformers and spins were searched with the learned potential OrbMol-v2. The lowest few of each spin were then relaxed in PBE0-D3(BJ), which also gave the harmonic vibrations. That used x2c-TZVPPall on C and H, and the energies' basis on other atoms.", "energies": "Single points on those structures, each with a search for lower electronic states, in x2c-TZVPPall (quadruple zeta from K on) with added diffuse functions, and with no counterpoise correction. Open shells are unrestricted, and so is a singlet where that lowers it. Each species has the spin that is lowest in ωB97M-V, which is the main method. ωB97M(2) is a double hybrid.", "CCSD(T)": "On restricted Hartree–Fock orbitals, in x2c-TZVPPall, plus MP2's change on going to x2c-QZVPPall with added diffuse functions. Hf to Hg instead have cc-pwCVTZ-PP and cc-pwCVQZ-PP, with core potentials. The valence is correlated, with any shells just under it, and the rest is frozen. It isn't extrapolated to a complete basis.", "thermal_terms": "An ideal gas at 1 bar, of rigid rotors with PBE0-D3(BJ)'s unscaled harmonic vibrations. The entropy of modes under about 100 cm⁻¹ is damped by Grimme's formula. Only one conformer counts, so entropies and free energies of floppy molecules are rough. All the methods share these terms, and the spin–orbit shift.", "charges_and_bond_orders": "Intrinsic charges and spin populations come from the DFT code's own form of intrinsic atomic orbitals, and bond orders are Wiberg–Mayer indices in similar orbitals.", "spin_orbit_coupling": "Its shift is that of self-consistent two-component PBE0, in a triple-zeta basis with spin–orbit core potentials on heavy atoms. A light degenerate radical has its first-order lowering instead, and a free F, Cl or Br atom has its hydride's shift plus that lowering (an atom's from the DFT code's built-in PBE atom)."}, "check_against_measurements": "This reaction counts as unchecked, as the check had too few cases like it. On 36 measured main-group bond enthalpies (nearly all to H, halogens or alkyls, and none of them to Ga or In), ωB97M-V is off by a mean of 10 kJ/mol (3.1%), and passes the marks that were set beforehand.", "check_of_the_search": "Of 139 random reactions that were searched again, with 2.5 times the effort and other random starts, 0 of 263 species and 2 of 32 saddles came out over 4 kJ/mol lower. The largest fall in a barrier was 41 kJ/mol (13%). The reaction enthalpies moved by a mean of 0.1 kJ/mol (0.04%). That leaves out 1 whose repeat hadn't ended.", "products_less_reactants": {"enthalpy_at_298_K_kJ_per_mol": {"ωB97M-V": 259.7, "PBE0-D3(BJ)": 243.4, "r²SCAN-D4": 226.4, "ωB97M(2)": 261.5, "CCSD(T)": 259.3}, "agreement": "The 5 values agree on its sign. They span 35 kJ/mol, or 13% of ωB97M-V's.", "its_parts_kJ_per_mol": {"ωB97M-V electronic energy": 271.4, "spin–orbit shift": 0.0, "PBE0-D3(BJ) zero-point energy": -13.9, "heating to 298 K": 2.2}, "PBE0-D3(BJ)_entropy_at_298_K_J_per_mol_K": 191, "ωB97M-V_Gibbs_energy_at_1_bar_kJ_per_mol": {"298 K": 203, "500 K": 162, "700 K": 121}, "D3(BJ)_dispersion's_part_of_PBE0's_value_kJ_per_mol": 13.9}, "the_broken_bond_in_PBE0-D3(BJ)": {"ligand": "CH2tBu", "distances_Å": {"In–C": 2.178}, "bond_order": 0.83, "relaxed_force_constant_N_per_m": 175, "ligand's_intrinsic_charge_e": -0.29, "ligand's_Bader_charge_e": -0.39, "electronic_energy_to_part_the_unrelaxed_fragments_kJ_per_mol": 290, "their_relaxation_afterwards_kJ_per_mol": {"the rest": -1, "the ligand": -34}}, "ceilings_on_the_rate": {"method": "A rough ceiling, as no path was searched: the equilibrium constant, times the rate at which the two products would rejoin if every collision of hard spheres 5 Å across did so, and at most kT/h. A barrier to rejoining, a change of spin or the need to line up makes the real rate lower, perhaps by powers of ten. It's the forward rate alone, in the high-pressure limit, so a small molecule at a reactor's pressure can be far slower, and a surface far faster. The rates aren't checked against measurements, and an error of 10 kJ/mol changes one 8-fold at 300 °C. The methods share their entropies, whose error can be tenfold too, and isn't in the spread.", "200 °C": {"log10_of_the_rate_per_s": {"ωB97M-V": -8.7, "PBE0-D3(BJ)": -6.9, "r²SCAN-D4": -5.1, "ωB97M(2)": -8.9, "CCSD(T)": -8.7}, "spread_across_methods_in_powers_of_ten": 3.9, "in_ωB97M-V": {"set_by": "the products' parting", "ΔH_kJ_per_mol": 259, "log10_of_the_prefactor_of_exp(−ΔH/RT)_per_s": 19.9}}, "300 °C": {"log10_of_the_rate_per_s": {"ωB97M-V": -3.7, "PBE0-D3(BJ)": -2.2, "r²SCAN-D4": -0.7, "ωB97M(2)": -3.9, "CCSD(T)": -3.7}, "spread_across_methods_in_powers_of_ten": 3.2, "in_ωB97M-V": {"set_by": "the products' parting", "ΔH_kJ_per_mol": 258, "log10_of_the_prefactor_of_exp(−ΔH/RT)_per_s": 19.8}}, "400 °C": {"log10_of_the_rate_per_s": {"ωB97M-V": -0.2, "PBE0-D3(BJ)": 1.1, "r²SCAN-D4": 2.4, "ωB97M(2)": -0.3, "CCSD(T)": -0.1}, "spread_across_methods_in_powers_of_ten": 2.7, "in_ωB97M-V": {"set_by": "the products' parting", "ΔH_kJ_per_mol": 257, "log10_of_the_prefactor_of_exp(−ΔH/RT)_per_s": 19.8}}}, "species": [{"species": "InMe2(CH2tBu)", "name": "dimethyl(neopentyl)indium", "formula": "C7H17In", "spin": "singlet", "starts_relaxed": {"by the learned potential": 32, "by DFT, until clearly higher": 3}, "in_PBE0-D3(BJ)": {"bonds_to_the_centre": [{"ligand": "Me", "count": 2, "distances_Å": {"In–C": 2.167}, "bond_order": 0.84, "relaxed_force_constant_N_per_m": 182, "ligand's_intrinsic_charge_e": -0.33}, {"ligand": "CH2tBu", "count": 1, "distances_Å": {"In–C": 2.178}, "bond_order": 0.83, "relaxed_force_constant_N_per_m": 175, "ligand's_intrinsic_charge_e": -0.29}], "angles_degrees": {"C–In–C": [118, 119, 123]}, "centre's_charge_e": {"intrinsic": 0.96, "Bader": 1.22}, "dipole_moment_D": 0.23, "highest_filled_level_eV": -6.67, "orbital_gap_eV": 5.82, "zero_point_energy_kJ_per_mol": 574.4, "entropy_at_298_K_J_per_mol_K": 488, "strongest_harmonic_infrared_bands_[cm⁻¹,km/mol]": [[501, 47], [729, 90], [3024, 64], [3033, 54], [3111, 107]], "atoms_Å": "In 0.000 0.000 0.000; C -0.829 0.310 1.978; H -1.449 -0.537 2.280; H -0.016 0.397 2.703; H -1.427 1.220 2.021; C -0.111 1.608 -1.449; H -0.196 2.580 -0.961; H -0.998 1.466 -2.072; H 0.758 1.612 -2.107; C 1.376 -4.312 -0.424; C 0.665 -3.114 0.207; C 1.165 -2.941 1.638; C -0.837 -3.387 0.224; C 0.958 -1.857 -0.614; H 2.456 -4.151 -0.451; H 1.035 -4.471 -1.450; H 1.186 -5.229 0.141; H 0.656 -2.115 2.141; H 2.238 -2.735 1.652; H 0.991 -3.846 2.226; H -1.380 -2.575 0.717; H -1.066 -4.309 0.764; H -1.226 -3.488 -0.792; H 0.676 -2.019 -1.661; H 2.037 -1.662 -0.627"}}, {"species": "InMe2", "name": "dimethylindium", "formula": "C2H6In", "spin": "doublet", "⟨S²⟩_in_ωB97M-V": 0.754, "starts_relaxed": {"by the learned potential": 16, "by DFT, until clearly higher": 1}, "in_PBE0-D3(BJ)": {"bonds_to_the_centre": [{"ligand": "Me", "count": 2, "distances_Å": {"In–C": 2.196}, "bond_order": 0.87, "relaxed_force_constant_N_per_m": 154, "ligand's_intrinsic_charge_e": -0.31}], "angles_degrees": {"C–In–C": [118]}, "centre's_charge_e": {"intrinsic": 0.63, "Bader": 0.77}, "centre's_intrinsic_spin_population": 0.71, "dipole_moment_D": 0.25, "highest_filled_level_eV": -4.88, "orbital_gap_eV": 2.68, "zero_point_energy_kJ_per_mol": 181.3, "entropy_at_298_K_J_per_mol_K": 340, "strongest_harmonic_infrared_bands_[cm⁻¹,km/mol]": [[467, 48], [718, 47], [3043, 39], [3134, 24], [3164, 14]], "atoms_Å": "In 0.000 0.000 0.000; C 1.225 0.946 -1.559; H 1.843 1.720 -1.097; H 1.878 0.186 -1.992; H 0.613 1.384 -2.345; C 0.968 -0.555 1.892; H 0.259 -0.539 2.718; H 1.372 -1.564 1.794; H 1.788 0.138 2.093"}}, {"species": "CH2tBu", "name": "neopentyl radical", "formula": "C5H11", "smiles": "[CH2]C(C)(C)C", "spin": "doublet", "⟨S²⟩_in_ωB97M-V": 0.753}], "run_times": ["search over shapes, conformers and spins, with the learned potential OrbMol-v2, 3 runs (9 to 25 atoms): 23 to 152 s each on 4 vCPUs (AMD EPYC).", "PBE0-D3(BJ) relaxations and vibrations, in the DFT code (25 atoms): 375 s on 8 vCPUs (AMD EPYC).", "single points in four functionals, with PBE0's charges and bond orders, in the DFT code (25 atoms): 206 s on 8 vCPUs (AMD EPYC).", "PBE0-D3(BJ) relaxations and vibrations, in the DFT code, 2 runs (9 to 16 atoms): 76 to 80 s each on 4 vCPUs (AMD EPYC).", "single points in four functionals, with PBE0's charges and bond orders, in the DFT code, 2 runs (9 to 16 atoms): 70 to 75 s each on 4 vCPUs (AMD EPYC).", "PBE0 single points without and with spin–orbit coupling, in the DFT code (25 atoms): 17 s on 8 vCPUs (AMD EPYC).", "CCSD(T) in a triple-zeta basis, and MP2 in a quadruple-zeta one, in the DFT code (25 atoms): 526 s on 32 vCPUs (AMD EPYC).", "PBE0 single points without and with spin–orbit coupling, in the DFT code, 2 runs (9 to 16 atoms): 22 to 36 s each on 4 vCPUs (AMD EPYC).", "CCSD(T) in a triple-zeta basis, and MP2 in a quadruple-zeta one, in the DFT code (9 atoms): 49 s on 8 vCPUs (AMD EPYC).", "CCSD(T) in a triple-zeta basis, and MP2 in a quadruple-zeta one, in the DFT code (16 atoms): 175 s on 16 vCPUs (AMD EPYC).", "PBE0-D3(BJ) single points of the two unrelaxed fragments, in the DFT code (9 atoms): 9 s on 8 vCPUs (AMD EPYC)."]}